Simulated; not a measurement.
{"formula": "Sr8RhSi2O14", "space_group": "C2", "property": "infrared spectrum", "method": {"name": "r²SCAN, from the harmonic vibrations at Γ and the Born charges, with those charges from Berry phases, and with the electronic permittivity in HSE06", "program": "dft", "known_error": "In our tests of r²SCAN on 200 measured infrared and Raman lines of 41 crystals, half of the frequencies were within 1.6% and nine in ten within 7%, soft ones worst, but no intensity was compared with a measurement; none of those tests was on a magnet."}, "notes": ["In our tests HSE06's electronic permittivity was 5% below the measured one in MnO, and 7 to 25% below PBEsol+U's in four oxides.", "By symmetry, the optical modes are 36A + 36B, seen in both Raman and infrared spectra.", "Only a few kinds of bond are examined in naming a mode's motion, so it may also stretch others.", "The magnetic order has less symmetry than the atoms, and the modes are averaged over its domains, so any splitting that it causes is left out.", "The lines are at their harmonic, transverse frequencies. Stability away from Γ wasn't calculated. Intensities are areas, averaged over directions and for a mole of the formula as it's written. A relative one has the largest as 100. Brackets give the direction of the field that is absorbed. Only the main shares of the kinetic energy are given.", "The remaining notes are on the crystal's structure and ground state.", "r²SCAN can choose the wrong magnetic order, or give one to a crystal that really has none."], "caution": "Some of these results are doubtful; see the notes after them.", "values": {"infrared_active_lines": 72, "strongest_line_cm-1": 890, "its_intensity_km_per_mol": 1518, "total_intensity_km_per_mol": 15694, "highest_polar_longitudinal_frequency_cm-1": 973, "lines": [{"frequency_cm-1": 47, "symmetry": "B (⊥ b)", "relative_intensity": 6, "raman_active": true, "kinetic_energy": "Sr 50%, O 43%"}, {"frequency_cm-1": 73, "symmetry": "B (⊥ b)", "relative_intensity": 4, "raman_active": true, "kinetic_energy": "Sr 74%, O 24%"}, {"frequency_cm-1": 77, "symmetry": "A (∥ b)", "relative_intensity": 0, "raman_active": true, "kinetic_energy": "O 49%, Sr 45%"}, {"frequency_cm-1": 91, "symmetry": "B (⊥ b)", "relative_intensity": 0, "raman_active": true, "kinetic_energy": "Sr 93%"}, {"frequency_cm-1": 92, "symmetry": "A (∥ b)", "relative_intensity": 2, "raman_active": true, "kinetic_energy": "Sr 78%, O 21%"}, {"frequency_cm-1": 96, "symmetry": "B (⊥ b)", "relative_intensity": 0, "raman_active": true, "kinetic_energy": "Sr 61%, O 37%"}, {"frequency_cm-1": 101, "symmetry": "A (∥ b)", "relative_intensity": 0, "raman_active": true, "kinetic_energy": "Sr 90%"}, {"frequency_cm-1": 106, "symmetry": "A (∥ b)", "relative_intensity": 7, "raman_active": true, "kinetic_energy": "Sr 77%, O 19%"}, {"frequency_cm-1": 109, "symmetry": "B (⊥ b)", "relative_intensity": 2, "raman_active": true, "kinetic_energy": "Sr 86%"}, {"frequency_cm-1": 115, "symmetry": "B (⊥ b)", "relative_intensity": 0, "raman_active": true, "kinetic_energy": "Sr 83%"}, {"frequency_cm-1": 119, "symmetry": "A (∥ b)", "relative_intensity": 17, "raman_active": true, "kinetic_energy": "Sr 73%, O 22%"}, {"frequency_cm-1": 125, "symmetry": "A (∥ b)", "relative_intensity": 6, "raman_active": true, "kinetic_energy": "Sr 73%, O 21%"}, {"frequency_cm-1": 127, "symmetry": "B (⊥ b)", "relative_intensity": 1, "raman_active": true, "kinetic_energy": "Sr 78%, O 17%"}, {"frequency_cm-1": 128, "symmetry": "A (∥ b)", "relative_intensity": 10, "raman_active": true, "kinetic_energy": "Sr 63%, O 26%"}, {"frequency_cm-1": 135, "symmetry": "A (∥ b)", "relative_intensity": 4, "raman_active": true, "kinetic_energy": "Sr 86%"}, {"frequency_cm-1": 136, "symmetry": "B (⊥ b)", "relative_intensity": 3, "raman_active": true, "kinetic_energy": "Sr 62%, O 28%"}, {"frequency_cm-1": 145, "symmetry": "B (⊥ b)", "relative_intensity": 5, "raman_active": true, "kinetic_energy": "O 55%, Sr 41%"}, {"frequency_cm-1": 147, "symmetry": "A (∥ b)", "relative_intensity": 0, "raman_active": true, "kinetic_energy": "Sr 79%"}, {"frequency_cm-1": 154, "symmetry": "B (⊥ b)", "relative_intensity": 18, "raman_active": true, "kinetic_energy": "Sr 53%, O 25%, Rh 19%"}, {"frequency_cm-1": 160, "symmetry": "A (∥ b)", "relative_intensity": 6, "raman_active": true, "kinetic_energy": "Sr 56%, O 24%, Rh 17%"}, {"frequency_cm-1": 165, "symmetry": "B (⊥ b)", "relative_intensity": 1, "raman_active": true, "kinetic_energy": "Sr 66%, O 31%"}, {"frequency_cm-1": 166, "symmetry": "A (∥ b)", "relative_intensity": 1, "raman_active": true, "kinetic_energy": "Sr 79%, O 17%"}, {"frequency_cm-1": 170, "symmetry": "B (⊥ b)", "relative_intensity": 12, "raman_active": true, "kinetic_energy": "O 47%, Sr 44%"}, {"frequency_cm-1": 173, "symmetry": "A (∥ b)", "relative_intensity": 23, "raman_active": true, "kinetic_energy": "Sr 59%, O 35%"}, {"frequency_cm-1": 179, "symmetry": "B (⊥ b)", "relative_intensity": 19, "raman_active": true, "kinetic_energy": "Sr 50%, O 28%, Rh 20%"}, {"frequency_cm-1": 181, "symmetry": "A (∥ b)", "relative_intensity": 0, "raman_active": true, "kinetic_energy": "Sr 49%, O 45%"}, {"frequency_cm-1": 187, "symmetry": "A (∥ b)", "relative_intensity": 5, "raman_active": true, "kinetic_energy": "Sr 66%, O 31%"}, {"frequency_cm-1": 187, "symmetry": "B (⊥ b)", "relative_intensity": 3, "raman_active": true, "kinetic_energy": "O 60%, Sr 37%"}, {"frequency_cm-1": 193, "symmetry": "B (⊥ b)", "relative_intensity": 14, "raman_active": true, "kinetic_energy": "Sr 57%, O 39%"}, {"frequency_cm-1": 197, "symmetry": "B (⊥ b)", "relative_intensity": 3, "raman_active": true, "kinetic_energy": "O 74%, Sr 24%"}, {"frequency_cm-1": 198, "symmetry": "A (∥ b)", "relative_intensity": 2, "raman_active": true, "kinetic_energy": "Sr 68%, O 28%"}, {"frequency_cm-1": 210, "symmetry": "B (⊥ b)", "relative_intensity": 19, "raman_active": true, "kinetic_energy": "O 42%, Rh 27%, Sr 20%"}, {"frequency_cm-1": 216, "symmetry": "B (⊥ b)", "relative_intensity": 34, "raman_active": true, "kinetic_energy": "O 65%, Sr 30%"}, {"frequency_cm-1": 224, "symmetry": "A (∥ b)", "relative_intensity": 0, "raman_active": true, "kinetic_energy": "O 55%, Sr 36%"}, {"frequency_cm-1": 224, "symmetry": "B (⊥ b)", "relative_intensity": 49, "raman_active": true, "kinetic_energy": "O 39%, Sr 29%, Rh 24%"}, {"frequency_cm-1": 228, "symmetry": "A (∥ b)", "relative_intensity": 2, "raman_active": true, "kinetic_energy": "O 76%"}, {"frequency_cm-1": 249, "symmetry": "A (∥ b)", "relative_intensity": 21, "raman_active": true, "kinetic_energy": "O 87%"}, {"frequency_cm-1": 250, "symmetry": "B (⊥ b)", "relative_intensity": 39, "raman_active": true, "kinetic_energy": "O 71%, Sr 17%"}, {"frequency_cm-1": 270, "symmetry": "A (∥ b)", "relative_intensity": 0, "raman_active": true, "kinetic_energy": "O 66%, Si 17%, Sr 16%"}, {"frequency_cm-1": 283, "symmetry": "A (∥ b)", "relative_intensity": 0, "raman_active": true, "kinetic_energy": "O 90%"}, {"frequency_cm-1": 302, "symmetry": "B (⊥ b)", "relative_intensity": 0, "raman_active": true, "kinetic_energy": "O 100%"}, {"frequency_cm-1": 309, "symmetry": "A (∥ b)", "relative_intensity": 14, "raman_active": true, "kinetic_energy": "O 70%, Rh 25%"}, {"frequency_cm-1": 337, "symmetry": "A (∥ b)", "relative_intensity": 5, "raman_active": true, "kinetic_energy": "O 98%"}, {"frequency_cm-1": 345, "symmetry": "B (⊥ b)", "relative_intensity": 5, "raman_active": true, "kinetic_energy": "O 95%"}, {"frequency_cm-1": 361, "symmetry": "B (⊥ b)", "relative_intensity": 23, "raman_active": true, "kinetic_energy": "O 83%"}, {"frequency_cm-1": 367, "symmetry": "A (∥ b)", "relative_intensity": 0, "raman_active": true, "kinetic_energy": "O 99%", "motion": "bends SiO₄ groups"}, {"frequency_cm-1": 376, "symmetry": "A (∥ b)", "relative_intensity": 0, "raman_active": true, "kinetic_energy": "O 98%", "motion": "bends SiO₄ groups"}, {"frequency_cm-1": 381, "symmetry": "B (⊥ b)", "relative_intensity": 7, "raman_active": true, "kinetic_energy": "O 94%"}, {"frequency_cm-1": 387, "symmetry": "B (⊥ b)", "relative_intensity": 17, "raman_active": true, "kinetic_energy": "O 90%", "motion": "bends SiO₄ groups"}, {"frequency_cm-1": 411, "symmetry": "A (∥ b)", "relative_intensity": 0, "raman_active": true, "kinetic_energy": "O 97%"}, {"frequency_cm-1": 424, "symmetry": "B (⊥ b)", "relative_intensity": 43, "raman_active": true, "kinetic_energy": "O 77%, Rh 20%"}, {"frequency_cm-1": 445, "symmetry": "A (∥ b)", "relative_intensity": 0, "raman_active": true, "kinetic_energy": "O 96%"}, {"frequency_cm-1": 455, "symmetry": "A (∥ b)", "relative_intensity": 0, "raman_active": true, "kinetic_energy": "O 96%"}, {"frequency_cm-1": 465, "symmetry": "B (⊥ b)", "relative_intensity": 49, "raman_active": true, "kinetic_energy": "O 87%"}, {"frequency_cm-1": 487, "symmetry": "A (∥ b)", "relative_intensity": 34, "raman_active": true, "kinetic_energy": "O 72%, Si 27%", "motion": "bends SiO₄ groups"}, {"frequency_cm-1": 494, "symmetry": "B (⊥ b)", "relative_intensity": 2, "raman_active": true, "kinetic_energy": "O 73%, Si 26%", "motion": "bends SiO₄ groups"}, {"frequency_cm-1": 507, "symmetry": "B (⊥ b)", "relative_intensity": 23, "raman_active": true, "kinetic_energy": "O 80%, Si 18%", "motion": "bends SiO₄ groups"}, {"frequency_cm-1": 511, "symmetry": "A (∥ b)", "relative_intensity": 68, "raman_active": true, "kinetic_energy": "O 83%", "motion": "stretches Rh–O"}, {"frequency_cm-1": 516, "symmetry": "A (∥ b)", "relative_intensity": 18, "raman_active": true, "kinetic_energy": "O 80%", "motion": "bends SiO₄ groups"}, {"frequency_cm-1": 517, "symmetry": "B (⊥ b)", "relative_intensity": 3, "raman_active": true, "kinetic_energy": "O 94%", "motion": "stretches Rh–O"}, {"frequency_cm-1": 525, "symmetry": "B (⊥ b)", "relative_intensity": 4, "raman_active": true, "kinetic_energy": "O 80%, Si 18%", "motion": "bends SiO₄ groups"}, {"frequency_cm-1": 525, "symmetry": "A (∥ b)", "relative_intensity": 3, "raman_active": true, "kinetic_energy": "O 81%, Si 16%", "motion": "bends SiO₄ groups"}, {"frequency_cm-1": 606, "symmetry": "B (⊥ b)", "relative_intensity": 63, "raman_active": true, "kinetic_energy": "O 85%", "motion": "stretches Rh–O"}, {"frequency_cm-1": 651, "symmetry": "A (∥ b)", "relative_intensity": 0, "raman_active": true, "kinetic_energy": "O 99%", "motion": "stretches Rh–O"}, {"frequency_cm-1": 837, "symmetry": "B (⊥ b)", "relative_intensity": 2, "raman_active": true, "kinetic_energy": "O 99%", "motion": "stretches Si–O symmetrically"}, {"frequency_cm-1": 838, "symmetry": "A (∥ b)", "relative_intensity": 0, "raman_active": true, "kinetic_energy": "O 99%", "motion": "stretches Si–O symmetrically"}, {"frequency_cm-1": 890, "symmetry": "A (∥ b)", "relative_intensity": 100, "raman_active": true, "kinetic_energy": "O 56%, Si 44%", "motion": "stretches Si–O antisymmetrically"}, {"frequency_cm-1": 902, "symmetry": "B (⊥ b)", "relative_intensity": 31, "raman_active": true, "kinetic_energy": "O 55%, Si 45%", "motion": "stretches Si–O antisymmetrically"}, {"frequency_cm-1": 903, "symmetry": "B (⊥ b)", "relative_intensity": 80, "raman_active": true, "kinetic_energy": "O 56%, Si 44%", "motion": "stretches Si–O antisymmetrically"}, {"frequency_cm-1": 922, "symmetry": "A (∥ b)", "relative_intensity": 0, "raman_active": true, "kinetic_energy": "O 55%, Si 45%", "motion": "stretches Si–O antisymmetrically"}, {"frequency_cm-1": 935, "symmetry": "B (⊥ b)", "relative_intensity": 93, "raman_active": true, "kinetic_energy": "O 57%, Si 43%", "motion": "stretches Si–O antisymmetrically"}, {"frequency_cm-1": 939, "symmetry": "A (∥ b)", "relative_intensity": 0, "raman_active": true, "kinetic_energy": "O 54%, Si 46%", "motion": "stretches Si–O antisymmetrically"}]}, "structure": {"cell": {"a": 18.877, "b": 5.698, "c": 7.205, "beta": 110.23}, "sites": [["Sr", "4c", 0.0236, 0, 0.7987], ["Sr", "4c", 0.0908, 0.4817, 0.4563], ["Sr", "4c", 0.1654, 0.4992, 0.9897], ["Sr", "4c", 0.1849, 0.9949, 0.2896], ["Rh", "2a", 0, 0.501, 0], ["Si", "4c", 0.1737, 0.9726, 0.7063], ["O", "4c", 0.0386, 0.5042, 0.7549], ["O", "4c", 0.0775, 0.2596, 0.1345], ["O", "4c", 0.0773, 0.7383, 0.1336], ["O", "4c", 0.0908, 0.0212, 0.5383], ["O", "4c", 0.1742, 0.0292, 0.9283], ["O", "4c", 0.1965, 0.697, 0.6997], ["O", "4c", 0.2364, 0.1366, 0.6587]], "relaxed_in": "r²SCAN", "starting_structure": "a guess, made by putting other elements into another crystal's structure, and relaxing or resizing it with learned potentials"}, "ground_state": {"method": "r²SCAN", "program": "dft", "energy_above_hull_meV_per_atom": 1, "magnetic_order": "antiferromagnetic"}, "notes_on_the_results": {"notes": ["The second strongest line, at 935 cm⁻¹, is 93% as strong as the strongest, so a small error could make them change places.", "The Born charges, as means over directions and each element's atoms, are 2.51 for Sr, 3.15 for Rh, 2.88 for Si and −2.07 for O. A line's dipole needn't follow from the mean Born charges, since their principal values run from 1.88 to 3.35 for Sr, from 2.14 to 4.24 for Rh and from −3.32 to −1.36 for O.", "The polar mode at 47 cm⁻¹ is so soft that it would need more k-points than we allow.", "The remaining notes are on the crystal's structure and ground state.", "Without a U, the gap in r²SCAN of a compound with moments on an open d shell can be several times too narrow.", "The ground state leaves out spin–orbit coupling, which is strong on Rh, and can change or remove the moments, and with them the order and any gap."]}, "run_times": {"this_property": ["r²SCAN finite-difference Γ-point phonons with their ground state (50 atoms, 60 k-points, spin-polarised): 3.7 h on 16 vCPUs (AMD EPYC).", "r²SCAN single point with Berry-phase polarisation, 151 runs (50 atoms, 80 k-points, spin-polarised): 2.0 to 5.0 min each on 16 vCPUs (AMD EPYC), summing to 8.1 h.", "HSE06 single point (50 atoms, 18 k-points, spin-polarised): 3.0 min on 16 vCPUs (AMD EPYC).", "HSE06 DFPT permittivity and Born charges with their ground state (50 atoms, 18 k-points, further k-points of its own for the field's response, spin-polarised): 32 min on 32 vCPUs (AMD EPYC).", "Together these used 207 vCPU-hours."]}}